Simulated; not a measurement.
{"formula": "FeRhAs4", "space_group": "P2/m", "property": "magnetic ground state among collinear orders", "method": {"name": "r²SCAN", "program": "dft", "known_error": "On metals of V to Ni other than oxides and halides in our tests, it told rightly whether a magnet has a net moment or is an antiferromagnet in 82 of 96, made strong magnets' net moments 14% too large on average, and gave moments to 13 of 22 that have no magnetic order. Its competing phases and elements may have used any of our builds. Put on one zero, their energies agreed within 0.13 meV per atom in nine of ten, but about one magnetic run in fifty ended in another state."}, "notes": ["The moments are spins alone, and a site's is that within a sphere whose radius is about 0.4 of its atom's shortest bond.", "r²SCAN puts the magnetic metals Cr, Fe and Co too low in energy beside many of their compounds, so one that has been made can seem unstable, most of all where that element is among its competing phases.", "Plain r²SCAN's moments in the antiferromagnetic metals that we tested were about right where the measured ones are large, but 1 to 2 μB too high where those are about 2 μB or less. Plain r²SCAN also gives moments, small or large, to many metals that have no magnetic order."], "caution": "Some of these results are doubtful; see the notes after them.", "values": {"magnetic_order": "antiferromagnetic", "kind_of_order_is_decided_in_this_method": true, "net_moment_μB_per_formula_unit": 0.0, "site_moments_μB": {"Fe": [1.04, -1.04]}, "list_of_orders": [{"order": "spins opposed in none of the Fe–Fe pairs at 3.05 Å, all at 5.28 Å, all at 6.05 Å and 2/3 at 6.10 Å", "energy_meV_per_magnetic_atom": -8.1}, {"order": "spins opposed in none of the Fe–Fe pairs at 3.05 Å, half at 5.28 Å, all at 6.05 Å and 1/3 at 6.10 Å", "energy_meV_per_magnetic_atom": -6.5}, {"order": "spins opposed in none of the Fe–Fe pairs at 3.05 Å, none at 5.28 Å, all at 6.05 Å and none at 6.10 Å", "energy_meV_per_magnetic_atom": -1.6}, {"order": "parallel spins (0.8 μB on Fe)", "energy_meV_per_magnetic_atom": 0}, {"order": "the ground state's order (spins opposed in half of the Fe–Fe pairs at 3.05 Å, none at 5.28 Å, all at 6.05 Å and 2/3 at 6.10 Å)", "energy_meV_per_magnetic_atom": 7.4}, {"order": "spins opposed in all of the Fe–Fe pairs at 3.05 Å, all at 5.28 Å, none at 6.05 Å and none at 6.10 Å", "energy_meV_per_magnetic_atom": 51}]}, "structure": {"cell": {"a": 5.274, "b": 3.066, "c": 6.057, "beta": 89.9}, "sites": [["Fe", "1a", 0, 0, 0], ["Rh", "1h", 0.5, 0.5, 0.5], ["As", "2m", 0.1677, 0, 0.6419], ["As", "2n", 0.3133, 0.5, 0.1257]], "relaxed_in": "r²SCAN", "starting_structure": "a calculated one, made by putting other elements into a structure from the Materials Project or the Crystallography Open Database and relaxing it with the learned potential PET-OMat"}, "ground_state": {"method": "r²SCAN", "program": "dft", "energy_above_hull_meV_per_atom": 31}, "notes_on_the_results": {"notes": ["By their coarse meshes of k-points, the list's energies can be several meV off.", "Spins are opposed in half of the Fe–Fe pairs at 3.07 Å. The spins form (012) layers 2.2 Å apart, two up and two down.", "This is the lowest state found from 15 collinear starts. The list's distances and energies, per Fe, are from rougher runs with fewer k-points, on the structure relaxed from parallel spins. With the two compared states relaxed and with the full k-points, this state lies 8.4 meV per Fe below parallel spins. The order that is lowest in the list ends 0.6 meV per Fe above this one. The list leaves out further states, from +2.7 up.", "In its magnetic order, a distortion shifts atoms by up to 0.04 Å, which is averaged out in the structure that is given."]}}